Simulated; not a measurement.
{"step": "Al(C2H5)3* → Al(C2H5)2* + C2H5*", "covered_by": "dmbd*, 3 in the cell, or 1.9 a nm²", "abbreviations": {"dmbd": "2,3-dimethylbutadiene, C6H10"}, "face": "RuAl(100)", "about": "Part of a network of reactions for the thermal atomic layer deposition of RuAl on itself. The slab was cut from the crystal at rev-vdW-DF2's lattice (a = 2.993 Å), and is 8.8 Å thick, with its lowest 57% of atoms held and Al outermost. In rev-vdW-DF2 it had the lowest surface energy of 8 endings of 5 low-index faces that aren't polar, each in its smallest cell, at chemical potentials midway between those of the film's equilibria with its two neighbouring solids. In rev-vdW-DF2's tests of this slab with Cl, CO and an adatom, a finer k-mesh than the energies' moved an energy of adsorption by up to 0.02 eV (0.9%), a wider cell (where the site was the same) by 0.02 eV (0.9%), and more held layers by 0.02 eV (1.2%), where the percentages are of those energies' mean size.", "method": "Plane-wave PAW DFT in our DFT code. rev-vdW-DF2 made the structures and vibrations, from starts that learned potentials proposed, and r²SCAN+rVV10, optB88-vdW and RPBE are single points on those structures. optB88-vdW is close kin to rev-vdW-DF2, so their agreement shows little. RPBE has no dispersion, so it binds large fragments too weakly, to the slab and to each other. A star marks what is adsorbed. Energies are electronic, with no zero-point energy unless they say so. PET-MAD ran with D3 dispersion. The slab is Al72Ru54, with its lowest 72 atoms held, in a cell of 1.61 nm² by 27.5 Å, with a dipole correction. Its k-mesh is 2×2 shifted for structures and 3×3 for energies, which are extrapolated from a Gaussian smearing of 0.2 eV. Each energy had a search for lower electronic states. rev-vdW-DF2's also tested for a magnet, and the other methods have spin only where it found one. In a bond or a structure the slab's atoms are marked (s) and the layer's (l), and z is from the slab's highest atom under the layer alone. Atoms count as bonded within 1.22 times the sum of their covalent radii plus 0.1 Å, and hollows of different stacking aren't told apart. Wavenumbers are with the slab held still, so by the reduced mass the stretch of a bond to one of its atoms is too low, by up to about half where that atom is much the lighter. The layer is held still too, so the stretch of a heavy atom's bond to one of its light atoms can be several times too low. The layer's copies are spectators, and whatever the equation names is added to them. Every structure has that same count, which stay whole on the slab but are arranged anew, and its energy is taken against the layer alone, as its own search arranged it, which needn't be the lowest way. What is added can squeeze the spectators into the rest of a small cell, which can cost more than on a wide face at this coverage. Only a metal atom that is added, bare or in a complex, may bond to spectators, and not if one of its ligands is their like. Any other bond to one counts as another species, and so as another step. Whether such a layer would form, or last at a process's temperature, isn't tested here. Each reactant and product is at its lowest found, in a cell of its own with the whole layer. But Al(C2H5)3* was sought by landing the free molecule, so a lower form may lie behind a barrier. A path may pass through such a form, and the values still count from the given one.", "the_layer_alone_in_rev-vdW-DF2": {"copies_by_their_bonds": {"C to 1 Al (×3)": 2, "C to 1 Al (×2)": 1}}, "search": "The learned potential PET-MAD began 18 scans and 40 guesses with the bonds half made, tried tops in 96 further arrangements of the spectators, and refined the lowest. DFT tried 4 of its lowest paths, and a lower one may exist. Moves between sites, of the spectators too, are taken to be faster than the step.", "known_errors": ["Against 15 barriers of small molecules on Ru, Rh, Ir and NiAl, derived from measurements (three are those of functionals that match molecular beams, one of them RPBE), the mean absolute error was 0.41 eV (46% of the mean size) in rev-vdW-DF2, 0.50 (55%) in r²SCAN+rVV10, 0.35 (39%) in optB88-vdW and 0.16 (18%) in RPBE. On average rev-vdW-DF2 put the 7 from the gas 0.56 eV (77%) too low, the 5 splittings on the surface 0.29 eV (31%) too low and the 3 recombinations 0.28 eV (22%) too high. In rev-vdW-DF2, 29 differences between them of over 0.2 eV (0.87 on average) were 58% off, and 86% had the right sign. So rev-vdW-DF2 missed our pass mark (0.2 eV and 25%, with differences under 50% off and 85% right in sign). RPBE met it. Trends between faces are barely tested. No measured case had a halogen, a precursor or a large ligand, or was on Mo or a silicide.", "In all 26 whole reactions that were checked against tabulated enthalpies (of metal halides, carbonyls and RuO₄), all four methods put the way from the gaseous precursor to the film too far uphill, by a mean 1.6 to 1.9 eV a molecule (47% to 57% of the mean size). Their spread doesn't show this error, and how it's shared among the steps is unknown.", "That check is of clean faces. Among spectators only two values were checked, water's binding among O on Ru and CO's barrier to burning among O on Rh (with 0.44 of a layer, against the measured 0.5), and the mean absolute error was 0.18 eV (20% of the mean size) in rev-vdW-DF2, 0.33 (37%) in r²SCAN+rVV10, 0.18 (21%) in optB88-vdW and 0.27 (30%) in RPBE. These are too few for a pass.", "A lower arrangement may exist. A fragment that is no step's reactant has seldom had such a start.", "Of 161 random states and tops on covered faces, a search twice as long from another seed found one lower by over 0.1 eV for 29 (18%), by 1.12 eV at most, and only a higher one for 25. It found one for 1 of the 2 that had none.", "In 14 random cases with no spin in the narrower cells, VASP's r²SCAN+rVV10 gave the saddles' heights over their two ends within 0.008 eV of this program's on average (1.0% of their mean size), and 0.04 eV at worst."], "outcome": "The top is a saddle that was converged on DFT's forces, with a negative curvature along its mode. DFT relaxations from its two sides gave the structures before and after it. Those could stop at 0.05 eV/Å, so either may be a shelf and no true minimum.", "top_above_the_reactants_eV": {"covered": {"r²SCAN+rVV10": 1.7, "optB88-vdW": 1.47, "RPBE": 1.25}, "clean": {"rev-vdW-DF2": 0.79, "r²SCAN+rVV10": 0.95, "optB88-vdW": 0.74, "RPBE": 0.7}}, "top_above_the_free_molecule_eV": {"covered": {"r²SCAN+rVV10": 0.51, "optB88-vdW": 0.42, "RPBE": 2.53, "signs": "agree"}, "clean": {"rev-vdW-DF2": -0.9, "r²SCAN+rVV10": -0.94, "optB88-vdW": -0.95, "RPBE": 0.4}}, "rise_of_the_top_from_the_clean_face_eV": {"optB88-vdW": 1.37, "RPBE": 2.13, "signs": "agree"}, "entrance": "PET-MAD pressed the molecule through the layer onto the slab and lifted it off in several ways, and DFT relaxed only the highest point of the lowest one or two, with the height of its centre held and springs that keep its bonds from stretching far, which can raise it. A point whose layer then moved by over 0.8 Å is passed over, so the easiest way in may be lower. It lay 2.4 Å from the slab, and at -0.36 eV against the free molecule in rev-vdW-DF2. So no clear barrier over the gas was seen, but the potential may hide one further in. The layer moved by up to 0.5 Å in that relaxation, so a point further in may lie higher.", "rates": {"about": "By transition-state theory, at kT/h over the highest in free energy of the top and the two sides, with no tunnelling, diffusion or count of equivalent paths. Where two fragments meet, a constant is per site, and is to be multiplied by both coverages. The adsorbate's atoms vibrate harmonically on a rigid slab, with imaginary modes and those under 50 cm⁻¹ raised to that, which understates the entropy of what is loosely bound. They leave out the layer's own vibrations and the entropy of its arrangements. The products apart have no energy here, so no rise to them is counted.", "°C": [200, 300, 400], "forward": {"rev-vdW-DF2_zero_point_change_to_the_top_eV": -0.09, "rev-vdW-DF2_prefactor_over_the_top_at_300_°C_per_s": "2.6e+13", "log10_rate_constant_per_s": {"rev-vdW-DF2": [-1.9, 0.9, 2.8], "r²SCAN+rVV10": [-3.9, -0.8, 1.4], "optB88-vdW": [-1.4, 1.3, 3.1], "RPBE": [0.9, 3.2, 4.7], "range": [4.8, 4.0, 3.3], "range_without_RPBE": [2.5, 2.1, 1.7]}}, "from_the_gas": {"about": "Of an ideal gas that is trapped at every collision, and then either leaves or takes this step, on 15 sites a nm². It assumes a free way to where the path begins, which may be a ready hole in the layer, so the real chance may be orders of magnitude lower.", "collisions_per_site_and_s_at_10_Pa": [7600.0, 6900.0, 6300.0], "log10_chance_per_collision_if_the_way_in_is_free": {"rev-vdW-DF2": [-13.3, -12.1, -11.3], "r²SCAN+rVV10": [-12.8, -11.7, -10.9], "optB88-vdW": [-11.8, -10.9, -10.3], "RPBE": [-34.4, -29.5, -26.1], "range": [22.6, 18.6, 15.8], "range_without_RPBE": [1.5, 1.2, 1.0]}}}, "in_rev-vdW-DF2": {"apart": {"Al(C2H5)3*": "Al to 4 Al and 1 Ru; C to 1 Al (×2)"}, "along_the_path": {"before": {"eV_against_the_top_on_the_structures_mesh": -1.24, "parting_Al1–C2_Å": 2.13, "bonded": "Al to 4 Al and 1 Ru; C to 1 Al (×2)"}, "top": {"eV_against_the_top_on_the_structures_mesh": 0.0, "parting_Al1–C2_Å": 3.48, "bonded": "Al to 4 Al and 1 Ru; C to 2 Al; C to 1 Al"}, "after": {"eV_against_the_top_on_the_structures_mesh": -0.19, "parting_Al1–C2_Å": 4.07, "bonded": "Al to 4 Al and 1 Ru; C to 1 Al (×2)"}}, "at_the_top": {"bonds_to_the_slab_Å": {"Al1–Ru(s)": [2.49], "Al1–Al(s)": [2.64, 2.86, 2.9, 3.04], "C2–Al(s)": [2.17, 2.44], "C16–Al(s)": [2.53]}, "own_bonds_Å": {"C2–C5": 1.53, "Al1–C9": 1.99, "C9–C12": 1.54, "Al1–C16": 2.08, "C16–C19": 1.54}, "bader_charge_e": -0.39, "bader_charges_e": {"Al1": 1.96, "C2": -0.72, "C5": 0.01, "C9": -0.65, "C12": 0.03, "C16": -0.74, "C19": 0.03}, "work_function_eV": {"the_layer_alone": 3.53, "with_it": 3.61}, "wavenumbers_cm-1": "76i 54 77 87 104 114 130 141 158 174 181 206 214 236 241 249 286 303 317 383 459 501 589 598 841 880 896 901 923 954 969 970 990 1114 1160 1182 1186 1197 1234 1350 1351 1352 1361 1366 1390 1416 1437 1440 1446 1450 1452 2819 2866 2885 2895 2899 2913 2917 2926 2936 2959 2962 2965 2982 2985 3010", "to_the_nearest_spectators_Å": ["H11–H(l) 1.81", "H4–H(l) 1.96", "H7–H(l) 2.38"], "structure_Å": "Al1 0.00 0.00 1.44; C2 -0.98 3.33 1.71; H3 -1.10 2.24 1.85; H4 -1.92 3.69 2.18; C5 0.22 3.83 2.52; H6 0.13 3.63 3.60; H7 0.34 4.92 2.39; H8 1.16 3.36 2.18; C9 1.23 0.01 3.00; H10 0.93 0.83 3.69; H11 2.25 0.29 2.68; C12 1.28 -1.33 3.75; H13 1.61 -2.15 3.09; H14 1.98 -1.30 4.60; H15 0.29 -1.61 4.15; C16 -1.85 -0.30 2.33; H17 -1.63 -1.35 2.61; H18 -2.83 -0.43 1.81; C19 -2.10 0.52 3.60; H20 -2.87 0.05 4.24; H21 -1.19 0.62 4.21; H22 -2.45 1.54 3.38; Ru(s) 0.20 0.05 -1.04; Al(s) 0.27 -2.26 -0.30; Al(s) 0.17 2.37 -0.22; Al(s) -2.09 0.01 -0.17; Al(s) 2.51 0.01 -0.28; Al(s) -1.76 4.18 -0.13; H(l) 3.86 1.01 2.26; H(l) -2.81 4.60 3.68; H(l) 2.67 5.41 2.39"}}, "notes": ["Some of the clean face's values are from a cell of another width.", "In RPBE the reactant lies above the free molecule at this structure, so barriers and rates from that state mean little there."], "run_times": ["a search for a fragment's layers with the learned potential PET-MAD (270 atoms): 7,916 s on 16 vCPUs (AMD EPYC).", "anneals by molecular dynamics, and relaxations with a learned potential, and not DFT (174 atoms): 69 s on one shared H100.", "relaxations with a learned potential, and not DFT (174 atoms): 2 s on one shared H100.", "rev-vdW-DF2 relaxation of a slab in our DFT code, 5 runs (174 atoms): 247 to 465 s each on 16 vCPUs (AMD EPYC).", "rev-vdW-DF2 single point on a slab in our DFT code, with a search for lower electronic states, 3 runs (174 to 196 atoms): 55 to 433 s each on 16 vCPUs (AMD EPYC, Intel Xeon).", "a search for a fragment's poses with the learned potential PET-MAD (148 atoms): 2,093 s on 16 vCPUs (AMD EPYC).", "a search for a step's saddles with the learned potential PET-MAD, 2 runs (148 to 196 atoms): 2,459 to 5,457 s each on 16 vCPUs (AMD EPYC, Intel Xeon).", "a search for a fragment's poses among spectators with the learned potential PET-MAD (196 atoms): 3,006 s on 16 vCPUs (AMD EPYC).", "rev-vdW-DF2 search for a saddle and its ends in our DFT code, with the learned potential PET-MAD choosing the steps (196 atoms): 5,034 s on 16 vCPUs (AMD EPYC).", "r²SCAN+rVV10 single point on a slab in our DFT code, with a search for lower electronic states, 2 runs (174 to 196 atoms): 244 to 285 s each on 16 vCPUs (AMD EPYC).", "optB88-vdW single point on a slab in our DFT code, with a search for lower electronic states, 2 runs (174 to 196 atoms): 82 to 110 s each on 16 vCPUs (AMD EPYC).", "RPBE single point on a slab in our DFT code, with a search for lower electronic states, 2 runs (174 to 196 atoms): 84 to 86 s each on 16 vCPUs (AMD EPYC).", "rev-vdW-DF2 force constants of an adsorbate by finite differences in our DFT code, 4 runs (196 atoms): 778 to 2,103 s each on 16 vCPUs (AMD EPYC, Intel Xeon)."]}